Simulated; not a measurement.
{"formula": "Ta2VMo", "space_group": "P4/mmm", "property": "orbital make-up of the electronic states", "method": {"name": "r²SCAN, with Löwdin's projections of the states", "program": "our DFT code", "known_error": "In our tests on 61 crystals, our DFT code and VASP agreed within 0.05 eV on a centre and 1 point on a share nine times in ten, but another choice of orbitals often changes a share by 10 to 60% of itself, and typically moves a centre by 0.1 eV, or by 0.3 for an early metal's d and 0.7 for a metal's p."}, "notes": ["Our DFT code projects the states on free atoms' orbitals, made orthogonal by Löwdin's method, and our own script averages over energy, so counts and shares are approximate.", "A shell's centre is the mean energy of the middle 80% of its filled states, over all its element's atoms, and its marks are the means around their 10% and 90% points. Its count includes its share of the bonds, so a formally empty shell has one too.", "Energies are from the Fermi level, and states are counted down to −17 eV. A shell may have gaps between its marks, so its centre is a mean and needn't be a level. Weight in a distant band can pull a mark far out, and the centre too.", "Densities of states are of both spins, and are converged to about 5%, except beside narrow peaks and in dips. Those at the Fermi level are averaged over about 0.1 eV, so beside a steep edge they take in its tail.", "The rest of the states lies in shells that aren't named, such as most elements' outer s, or in no orbital, as between the atoms. Most metals' empty p shells aren't projected on, so their neighbours' counts and shares take in part of that weight.", "These states are calculated without spin–orbit coupling, which would split Ta 5d.", "The remaining notes are on the crystal's structure and ground state.", "r²SCAN can give a metal moments that are too large, or that the real one lacks, and can choose the wrong order."], "structure": {"cell": {"a": 3.216, "c": 6.36}, "sites": [["Ta", "2g", 0, 0, 0.2521], ["V", "1c", 0.5, 0.5, 0], ["Mo", "1d", 0.5, 0.5, 0.5]], "relaxed_in": "r²SCAN", "starting_structure": "a calculated one from the Alexandria database"}, "values": {"filled_shells": {"Ta 5d": {"electrons_per_atom": 4.0, "centre_eV": -2.08, "lower_mark_eV": -3.9, "upper_mark_eV": -0.5}, "V 3d": {"electrons_per_atom": 3.9, "centre_eV": -1.58, "lower_mark_eV": -3.3, "upper_mark_eV": -0.4}, "Mo 4d": {"electrons_per_atom": 5.4, "centre_eV": -2.1, "lower_mark_eV": -4.0, "upper_mark_eV": -0.6}}, "states_at_the_fermi_level_per_eV_per_atom": 0.98, "mean_states_per_eV_per_atom_in_ranges_from_the_fermi_level": {"−1.5 to 0 eV": 1.24, "−0.3 to 0 eV": 0.95, "0 to 0.3 eV": 0.94, "0 to 1.5 eV": 0.58}, "shares_at_the_fermi_level_percent": {"Ta 5d": 39, "V 3d": 33, "Mo 4d": 14, "the rest": 14}, "states_at_the_fermi_level_per_eV_per_atom_of_its_element": {"Ta 5d": 0.76, "V 3d": 1.28, "Mo 4d": 0.56}}, "ground_state": {"method": "r²SCAN", "program": "our DFT code", "energy_above_hull_meV_per_atom": 63, "magnetic_order": "antiferromagnetic"}, "notes_on_the_results": {"notes": ["Within 1.5 eV of the Fermi level the density of states, per eV and atom and averaged over about 0.1 eV, is highest (1.54) at −1.25 eV. It stays above half of that from −2.28 to +0.38 eV, which reaches beyond those 1.5 eV. Within 1.5 eV of the Fermi level it is lowest (0.27) at +1.35 eV."]}, "run_times": {"this_property": ["Our DFT code, r²SCAN single point with density of states (8 atoms, 8×8×8 k-mesh, 15×15×15 k-mesh for the density of states, spin-polarised): 33 s on 16 vCPUs (Intel Xeon)."]}}